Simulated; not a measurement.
{"formula": "Y2MnGe2", "space_group": "C2/m", "property": "relaxed structure and formation energy", "method": {"name": "r²SCAN", "program": "dft", "known_error": "On magnetic metals in our tests, it missed measured formation enthalpies by 0.08 eV per atom and volumes by 2% on average. Its competing phases and elements may have used any of our builds. Put on one zero, their energies agreed within 0.13 meV per atom in nine of ten, but about one magnetic run in fifty ended in another state."}, "notes": ["A learned potential took the relaxation's first steps, and DFT finished it. No distortion of lower symmetry was looked for, except any that an order of spins or orbitals brings, so the crystal may be unstable against one.", "The hull is built from a list of measured and predicted phases of these elements, in the same method. Most of those were relaxed by a learned potential and then loosely by DFT, which in a few left the potential's cell as it was.", "In our tests the cohesive energies of 22 transition metals missed by 0.4 eV per atom on average, and a compound carries its elements' errors in proportion.", "The states at the Fermi level are averaged over about 0.1 eV.", "A label such as Y1 counts that element's sites, in the structure's order.", "The formation energy is relative to hcp Y (ferromagnetic in r²SCAN, unlike the real metal; the moments lower that metal by about 40 meV per Y atom), antiferromagnetic δ-Mn (lower in r²SCAN than its usual form) and diamond Ge.", "Our list of phases has no other structure of this formula, so none was compared.", "r²SCAN can give a metal moments that are too large, or that the real one lacks, and can choose the wrong order."], "values": {"formation_energy_eV_per_atom": -0.833, "energy_above_hull_meV_per_atom": 0, "cohesive_energy_eV_per_atom": 4.68, "band_gap_eV": 0.0, "states_at_fermi_level_per_eV_per_atom": 0.15, "unenhanced_sommerfeld_coefficient_mJ_per_K2_per_mol_of_atoms": 0.35, "density_g_per_cm3": 5.95, "volume_Å3_per_atom": 21.09, "magnetic_order": "antiferromagnetic", "kind_of_order_is_decided_in_this_method": true, "net_moment_μB_per_formula_unit": 0.0, "dimensions_of_bonding": 3, "is_polar": false, "nearest_neighbours_Å": {"Mn–Ge": 2.5, "Ge–Ge": 2.59, "Y–Ge": 2.95}, "neighbours": {"Y1": "6 Ge (2 at 2.95, 2 at 3.08 and 2 at 3.11 Å), 4 Mn (2 at 3.16, 1 at 3.21 and 1 at 3.25 Å) and 4 Y (1 at 3.54, 1 at 3.69 and 2 at 3.74 Å) [1 more Ge at 3.61 Å]", "Y2": "6 Ge at 2.96 to 3.21 Å, 2 Mn at 3.27 Å and 6 Y at 3.61 to 3.75 Å", "Mn": "4 Ge (2 at 2.50, 1 at 2.60 and 1 at 2.68 Å) and 6 Y at 3.16 to 3.27 Å", "Ge1": "3 Mn (2 at 2.50 and 1 at 2.60 Å), 1 Ge at 2.77 Å and 5 Y (1 at 2.96, 2 at 3.08 and 2 at 3.11 Å) [1 more Y at 3.61 Å]", "Ge2": "1 Ge at 2.59 Å, 1 Mn at 2.68 Å and 7 Y at 2.95 to 3.21 Å"}, "shortest_distances_of_other_pairs_Å": {"Mn–Mn": 3.29}, "lowest_mixture_of_other_formulas": [{"formula": "YMnGe", "space_group": "P4/nmm", "share_of_atoms": 0.6, "formation_energy_eV_per_atom": -0.716, "structure_is_by_analogy": true}, {"formula": "YGe", "space_group": "Cmcm", "share_of_atoms": 0.4, "formation_energy_eV_per_atom": -0.977, "structure_is_from": "the Materials Project"}], "energy_above_that_mixture_meV_per_atom": -13}, "structure": {"cell": {"a": 10.973, "b": 4.257, "c": 10.195, "beta": 117.63}, "sites": [["Y", "4i", 0.0054, 0, 0.1762], ["Y", "4i", 0.1852, 0, 0.6058], ["Mn", "4i", 0.2777, 0, 0.1342], ["Ge", "4i", 0.3577, 0, 0.9309], ["Ge", "4i", 0.4824, 0, 0.6171]], "relaxed_in": "r²SCAN", "before_relaxation": {"source": "a calculated one from the Open Quantum Materials Database", "space_group": "C2/m", "cell": {"a": 10.751, "b": 4.251, "c": 10.305, "beta": 117.9}, "sites": [["Y", "4i", 0.0008, 0, 0.172], ["Y", "4i", 0.1868, 0, 0.608], ["Mn", "4i", 0.2792, 0, 0.1437], ["Ge", "4i", 0.3526, 0, 0.9349], ["Ge", "4i", 0.4842, 0, 0.6218]]}}, "notes_on_the_results": {"notes": ["The YMnGe in the mixture lies 12 meV per atom below a measured form, which is in space group Pnma (COD 1533963).", "It has no gap, as the valence and conduction bands overlap, by at least 0.28 eV."]}, "run_times": {"relaxation_and_ground_state": ["The learned potential PET-OMat, first guess at the structure, which DFT may not use (10 atoms): 8 s on 4 vCPUs (Intel Xeon).", "r²SCAN single point (10 atoms, 72 k-points, spin-polarised): 20 s on 4 vCPUs (AMD EPYC).", "r²SCAN single point, 16 runs (spin-polarised): from 10 s (20 atoms, 120 k-points, light settings) to 44 s (10 atoms, 480 k-points) on 16 vCPUs (AMD EPYC), summing to 6.2 min.", "r²SCAN relaxation, 2 runs (10 atoms, spin-polarised): 31 s (200 k-points, 5 steps) and 33 s (225 k-points, 6 steps) on 16 vCPUs (AMD EPYC).", "r²SCAN single point with band energies, 3 runs (10 atoms, 480 k-points, spin-polarised): from 32 s (bands at 15 k-points) to 62 s (bands at 282 k-points) on 16 vCPUs (AMD EPYC), summing to 2.1 min.", "Together these used 2.5 vCPU-hours."]}}